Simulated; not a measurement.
{"formula": "Li2SrSiO4", "space_group": "P3_121", "property": "electric field gradients and quadrupole couplings", "method": {"name": "r²SCAN", "program": "dft", "known_error": "In our tests on 74 crystals, 83 quadrupole couplings of various elements lay typically 10% from the measured ones, and within 25% four times in five, though small ones can be far off."}, "notes": ["The gradients are for atoms at rest. Vzz is the tensor's principal value of largest size. A coupling is the size of eQVzz/h, for the isotope's tabulated quadrupole moment Q (Stone, IAEA, INDC(NDS)-0833, 2021). A site's number counts its element's sites in the structure's order.", "The remaining notes are on the crystal's structure and ground state.", "The gap in r²SCAN is typically 20 to 30% too narrow, by our tests."], "caution": "Some of these results are doubtful; see the notes after them.", "values": {"sites": {"Li": {"Vzz_1e21_V_per_m2": -0.14, "asymmetry": 0.5, "Vzz_axis": "at 29° to its shortest bond (to O)", "isotope": "7Li", "quadrupole_coupling_size_MHz": 0.136, "highest_NQR_line_MHz": 0.071}, "Sr": {"Vzz_1e21_V_per_m2": -6.04, "asymmetry": 0.88, "isotope": "87Sr", "quadrupole_coupling_size_MHz": 44.5, "highest_NQR_line_MHz": 6.93}, "Si": {"Vzz_1e21_V_per_m2": 0.9, "asymmetry": 0.62}, "O1": {"Vzz_1e21_V_per_m2": 3.72, "asymmetry": 0.28, "isotope": "17O", "quadrupole_coupling_size_MHz": 2.3, "highest_NQR_line_MHz": 0.68}, "O2": {"Vzz_1e21_V_per_m2": 3.95, "asymmetry": 0.22, "isotope": "17O", "quadrupole_coupling_size_MHz": 2.45, "highest_NQR_line_MHz": 0.727}}}, "structure": {"cell": {"a": 5.014, "c": 12.435}, "sites": [["Li", "6c", 0.0724, 0.4093, 0.4208], ["Sr", "3a", 0.4178, 0, "1/3"], ["Si", "3b", 0.2778, 0, "5/6"], ["O", "6c", 0.0352, 0.4856, 0.0602], ["O", "6c", 0.0679, 0.7612, 0.4963]], "relaxed_in": "r²SCAN", "starting_structure": "a calculated one from the Materials Project"}, "ground_state": {"method": "r²SCAN", "program": "dft", "energy_above_hull_meV_per_atom": 0, "magnetic_order": "none"}, "notes_on_the_results": {"notes": ["Where the asymmetry is near 1, Vzz's sign and axis say little."]}, "run_times": {"this_property": ["r²SCAN single point with electric field gradients (24 atoms, 144 k-points): 20 s on 4 vCPUs (AMD EPYC)."]}}